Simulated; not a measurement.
{"formula": "C9H8N2", "space_group": "Pc", "property": "electric field gradients and quadrupole couplings", "method": {"name": "r²SCAN+rVV10", "program": "dft", "known_error": "In our tests on 74 crystals, 83 quadrupole couplings of various elements lay typically 10% from the measured ones, and within 25% four times in five, though small ones can be far off."}, "notes": ["The gradients are for atoms at rest. Vzz is the tensor's principal value of largest size. A coupling is the size of eQVzz/h, for the isotope's tabulated quadrupole moment Q (Stone, IAEA, INDC(NDS)-0833, 2021). A site's number counts its element's sites in the structure's order.", "Our tests had no ²H, and no ¹⁴N in a molecule. Where water or a CH₃, NH₃ or NH₄ group turns, a measured coupling is an average, and can be far smaller.", "The remaining notes are on the crystal's structure and ground state.", "In a crystal of molecules, the gap in r²SCAN+rVV10 was typically 35 to 45% narrower than by G₀W₀ in our tests."], "caution": "Some of these results are doubtful; see the notes after them.", "structure": {"cell": {"a": 9.399, "b": 12.28, "c": 6.699, "beta": 101.08}, "sites": [["C", "2a", 0, 0.0163, 0], ["C", "2a", 0.0543, 0.1761, 0.9044], ["C", "2a", 0.0958, 0.3469, 0.7247], ["C", "2a", 0.1466, 0.2666, 0.8695], ["C", "2a", 0.1861, 0.4304, 0.6858], ["C", "2a", 0.2897, 0.2736, 0.9768], ["C", "2a", 0.3293, 0.4351, 0.7899], ["C", "2a", 0.3804, 0.3565, 0.9357], ["C", "2a", 0.408, 0.1169, 0.4661], ["C", "2a", 0.5017, 0.0446, 0.9464], ["C", "2a", 0.5473, 0.1267, 0.4301], ["C", "2a", 0.5898, 0.3263, 0.4664], ["C", "2a", 0.628, 0.2244, 0.3989], ["C", "2a", 0.6679, 0.4188, 0.4358], ["C", "2a", 0.7461, 0.2183, 0.2992], ["C", "2a", 0.7858, 0.4118, 0.3384], ["C", "2a", 0.8241, 0.3111, 0.2693], ["C", "2a", 0.9055, 0.1654, 0.8521], ["H", "2a", 0.0059, 0.0653, 0.5612], ["H", "2a", -0.0143, 0.3422, 0.6391], ["H", "2a", 0.1458, 0.4916, 0.5721], ["H", "2a", 0.2839, 0.0278, 0.9953], ["H", "2a", 0.3287, 0.2138, 0.0937], ["H", "2a", 0.3273, 0.1769, 0.4825], ["H", "2a", 0.3994, 0.5001, 0.7579], ["H", "2a", 0.4912, 0.3596, 0.02], ["H", "2a", 0.5108, 0.1322, 0.9472], ["H", "2a", 0.4994, 0.333, 0.5449], ["H", "2a", 0.6379, 0.4968, 0.4907], ["H", "2a", 0.7756, 0.1402, 0.2436], ["H", "2a", 0.7701, 0.0288, 0.905], ["H", "2a", 0.8221, 0.2205, 0.7796], ["H", "2a", 0.8474, 0.4841, 0.3171], ["H", "2a", 0.9155, 0.3043, 0.1929], ["N", "2a", 0.1116, 0.0814, 0.9979], ["N", "2a", 0.3815, 0.0079, 0.4752], ["N", "2a", 0.604, 0.0238, 0.418], ["N", "2a", 0.8737, 0.0638, 0.914]], "relaxed_in": "r²SCAN+rVV10", "starting_structure": "a measured one from the Crystallography Open Database"}, "values": {"sites": {"C1": {"Vzz_1e21_V_per_m2": -1.97, "asymmetry": 0.13}, "C2": {"Vzz_1e21_V_per_m2": -1.49, "asymmetry": 0.12}, "C3": {"Vzz_1e21_V_per_m2": 2.77, "asymmetry": 0.14}, "C4": {"Vzz_1e21_V_per_m2": 2.78, "asymmetry": 0.39}, "C5": {"Vzz_1e21_V_per_m2": 3.15, "asymmetry": 0.09}, "C6": {"Vzz_1e21_V_per_m2": 2.75, "asymmetry": 0.12}, "C7": {"Vzz_1e21_V_per_m2": 2.88, "asymmetry": 0.09}, "C8": {"Vzz_1e21_V_per_m2": 2.97, "asymmetry": 0.19}, "C9": {"Vzz_1e21_V_per_m2": -1.96, "asymmetry": 0.46}, "C10": {"Vzz_1e21_V_per_m2": -1.91, "asymmetry": 0.11}, "C11": {"Vzz_1e21_V_per_m2": -1.44, "asymmetry": 0.02}, "C12": {"Vzz_1e21_V_per_m2": 2.69, "asymmetry": 0.15}, "C13": {"Vzz_1e21_V_per_m2": 2.79, "asymmetry": 0.35}, "C14": {"Vzz_1e21_V_per_m2": 3.07, "asymmetry": 0.11}, "C15": {"Vzz_1e21_V_per_m2": 2.77, "asymmetry": 0.13}, "C16": {"Vzz_1e21_V_per_m2": 2.74, "asymmetry": 0.17}, "C17": {"Vzz_1e21_V_per_m2": 3.12, "asymmetry": 0.11}, "C18": {"Vzz_1e21_V_per_m2": -1.98, "asymmetry": 0.5}, "H1": {"Vzz_1e21_V_per_m2": 2.86, "asymmetry": 0.1, "isotope": "2H", "quadrupole_coupling_size_MHz": 0.198, "highest_NQR_line_MHz": 0.153}, "H2": {"Vzz_1e21_V_per_m2": 2.85, "asymmetry": 0.07, "isotope": "2H", "quadrupole_coupling_size_MHz": 0.197, "highest_NQR_line_MHz": 0.151}, "H3": {"Vzz_1e21_V_per_m2": 2.86, "asymmetry": 0.06, "isotope": "2H", "quadrupole_coupling_size_MHz": 0.198, "highest_NQR_line_MHz": 0.151}, "H4": {"Vzz_1e21_V_per_m2": 2.15, "asymmetry": 0.21, "isotope": "2H", "quadrupole_coupling_size_MHz": 0.149, "highest_NQR_line_MHz": 0.119}, "H5": {"Vzz_1e21_V_per_m2": 2.84, "asymmetry": 0.05, "isotope": "2H", "quadrupole_coupling_size_MHz": 0.197, "highest_NQR_line_MHz": 0.15}, "H6": {"Vzz_1e21_V_per_m2": 2.97, "asymmetry": 0.1, "isotope": "2H", "quadrupole_coupling_size_MHz": 0.205, "highest_NQR_line_MHz": 0.159}, "H7": {"Vzz_1e21_V_per_m2": 2.89, "asymmetry": 0.06, "isotope": "2H", "quadrupole_coupling_size_MHz": 0.2, "highest_NQR_line_MHz": 0.153}, "H8": {"Vzz_1e21_V_per_m2": 2.85, "asymmetry": 0.06, "isotope": "2H", "quadrupole_coupling_size_MHz": 0.197, "highest_NQR_line_MHz": 0.151}, "H9": {"Vzz_1e21_V_per_m2": 2.93, "asymmetry": 0.11, "isotope": "2H", "quadrupole_coupling_size_MHz": 0.202, "highest_NQR_line_MHz": 0.157}, "H10": {"Vzz_1e21_V_per_m2": 2.83, "asymmetry": 0.07, "isotope": "2H", "quadrupole_coupling_size_MHz": 0.196, "highest_NQR_line_MHz": 0.15}, "H11": {"Vzz_1e21_V_per_m2": 2.9, "asymmetry": 0.06, "isotope": "2H", "quadrupole_coupling_size_MHz": 0.201, "highest_NQR_line_MHz": 0.153}, "H12": {"Vzz_1e21_V_per_m2": 2.88, "asymmetry": 0.05, "isotope": "2H", "quadrupole_coupling_size_MHz": 0.199, "highest_NQR_line_MHz": 0.152}, "H13": {"Vzz_1e21_V_per_m2": 1.94, "asymmetry": 0.21, "isotope": "2H", "quadrupole_coupling_size_MHz": 0.134, "highest_NQR_line_MHz": 0.108}, "H14": {"Vzz_1e21_V_per_m2": 2.96, "asymmetry": 0.1, "isotope": "2H", "quadrupole_coupling_size_MHz": 0.205, "highest_NQR_line_MHz": 0.159}, "H15": {"Vzz_1e21_V_per_m2": 2.88, "asymmetry": 0.06, "isotope": "2H", "quadrupole_coupling_size_MHz": 0.199, "highest_NQR_line_MHz": 0.152}, "H16": {"Vzz_1e21_V_per_m2": 2.86, "asymmetry": 0.06, "isotope": "2H", "quadrupole_coupling_size_MHz": 0.198, "highest_NQR_line_MHz": 0.151}, "N1": {"Vzz_1e21_V_per_m2": -6.91, "asymmetry": 0.21, "Vzz_axis": "at 50° to its shortest bond (to C)", "isotope": "14N", "quadrupole_coupling_size_MHz": 3.41, "highest_NQR_line_MHz": 2.74}, "N2": {"Vzz_1e21_V_per_m2": 3.2, "asymmetry": 0.92, "Vzz_axis": "at 87° to the line to its nearest atom, an H", "isotope": "14N", "quadrupole_coupling_size_MHz": 1.58, "highest_NQR_line_MHz": 1.55}, "N3": {"Vzz_1e21_V_per_m2": -6.63, "asymmetry": 0.28, "Vzz_axis": "at 50° to its shortest bond (to C)", "isotope": "14N", "quadrupole_coupling_size_MHz": 3.28, "highest_NQR_line_MHz": 2.69}, "N4": {"Vzz_1e21_V_per_m2": 3.16, "asymmetry": 0.7, "Vzz_axis": "at 85° to the line to its nearest atom, an H", "isotope": "14N", "quadrupole_coupling_size_MHz": 1.56, "highest_NQR_line_MHz": 1.44}}}, "ground_state": {"method": "r²SCAN+rVV10", "program": "dft", "energy_above_hull_meV_per_atom": 171, "magnetic_order": "none"}, "notes_on_the_results": {"notes": ["By Löwdin's projections, N1's p orbital along the axis of Vzz holds 1.54 electrons, and the two across it 1.20 each on average; N2's p orbital along the axis of Vzz holds 1.18 electrons, and the two across it 1.39 each on average; N3's p orbital along the axis of Vzz holds 1.53 electrons, and the two across it 1.21 each on average. These counts move charge from anions to cations, so they compare only between sites with like neighbours, and to about 0.03 electron. In our tests such counts followed large changes of a gradient, but not always those of about 10%.", "Where the asymmetry is near 1, Vzz's sign and axis say little.", "The remaining notes are on the crystal's structure and ground state.", "Its volume ends 6% smaller than in the measured structure from which it began. The calculation leaves out thermal and zero-point expansion."]}, "run_times": {"this_property": ["r²SCAN+rVV10 single point with electric field gradients (76 atoms, 48 k-points): 49 s on 16 vCPUs (Intel Xeon).", "r²SCAN+rVV10 single point (76 atoms, 48 k-points): 91 s on 16 vCPUs (Intel Xeon).", "Together these used 37 vCPU-minutes."]}}